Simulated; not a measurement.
{"formula": "Eu6RuO12", "space_group": "R-3", "property": "Bader charges", "method": {"name": "r²SCAN, with Bader's analysis of the density", "program": "our DFT code", "known_error": "In our tests on over 100 crystals, our DFT code's and VASP's mean charges of an element differed by 0.01 e in the median, and by about 0.3 e at most, in perchlorates, where our DFT code's match a calculation with all the electrons."}, "notes": ["Sites are numbered by element in the order of the structure's list, and are given only where an element's atoms differ by 0.05 e or more.", "A Bader charge is not an oxidation state: in a salt it's usually smaller, and in an alloy it also counts how the atoms share the space.", "Our own script averages the atoms' charges, and gives any maximum of the density on a bond between two like atoms of a non-metal or metalloid to those atoms.", "Electrons between the atoms, as in an electride, count as an atom's unless the density has a maximum there.", "The remaining notes are on the crystal's structure and ground state.", "r²SCAN can make the volume of a compound of divalent Eu 5% too small. It also binds trivalent Eu too weakly, by about 0.6 eV for each Eu atom beyond its usual error, in our test against measurement.", "r²SCAN can give a metal moments that are too large, or that the real one lacks, and can choose the wrong order."], "caution": "The crystal's structure or ground state is in some doubt; see the notes after the results.", "structure": {"cell": {"a": 9.867, "c": 9.506}, "sites": [["Eu", "18f", 0.0494, 0.2587, 0.6528], ["Ru", "3a", 0, 0, 0], ["O", "18f", 0.0343, 0.2259, 0.4026], ["O", "18f", 0.0443, 0.1881, 0.8926]], "relaxed_in": "r²SCAN", "starting_structure": "a guess, made by putting other elements into another crystal's structure, and relaxing or resizing it with learned potentials"}, "values": {"mean_charges_e": {"Eu": 2.08, "Ru": 2.18, "O": -1.22}, "charges_of_unlike_sites_e": {"O1": -1.26, "O2": -1.18}, "mean_basin_volumes_Å3": {"Eu": 15.0, "Ru": 10.1, "O": 13.9}}, "ground_state": {"method": "r²SCAN", "program": "our DFT code", "energy_above_hull_meV_per_atom": 0, "magnetic_order": "ferromagnetic", "kind_of_order_is_decided_in_this_method": false}, "notes_on_the_results": {"notes": ["The remaining notes are on the crystal's structure and ground state.", "Its Eu has a moment of about 6 μB, which marks it as trivalent, or nearly so. The real trivalent ion has no moment in its ground state, since its orbital moment, which is left out here, cancels its spin. r²SCAN also puts its one empty majority-spin 4f level at or just above the Fermi level, which closes any real gap or makes it far too narrow.", "The magnetic order is undecided, since the lowest states are too close to rank with confidence.", "r²SCAN puts europium's filled 4f states too high, which often closes a gap, and then makes its magnetic order unreliable. In that functional the crystal's electrons nearly fill whole bands, so the real one may well be a semiconductor.", "The ground state leaves out spin–orbit coupling, which is strong on Ru, and can change or remove the moments, and with them the order and any gap."]}, "run_times": {"this_property": ["Our DFT code, r²SCAN single point with Bader charges (19 atoms, 325 k-points, spin-polarised): 90 s on 16 vCPUs (Intel Xeon)."]}}